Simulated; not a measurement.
{"series": "Selective deposition: Si(OH)(OtBu)₃ [tris(tert-butoxy)(hydroxy)silane], after aniline, on two surfaces. The first is each member in turn, and the second is amorphous SiO₂ with 4.1 OH per nm²", "what_changes": "the first surface", "about": "These values are gathered from the members' own records, and the series may have further members that aren't given here. A pair of members is compared in the methods that have both. The methods disagree on it if two put it in opposite orders, each by more than any stated margin, and it's otherwise too close to tell if one is within that margin. Signs are counted likewise. A percentage is null where the mean size is within the margin. Agreement between methods doesn't show that they're right.", "quantities": [{"quantity": "the inhibitor's binding energy on the first clean surface less that on the second, in eV, which is negative where the first binds it more strongly", "methods_and_checks": ["Plane-wave PAW DFT, on periodic slabs. Learned potentials quenched any glass and proposed the poses and paths, and r²SCAN+rVV10 refined the lowest, so it gives the structures, bond lengths and charges. The other functionals' energies are single points on those structures, with hybrids only where the slab has a gap. A lower pose or path may exist, and only a few sorts of first reaction were searched. This method's transition states missed our check against measurements: r²SCAN+rVV10 put 18 of 19, mostly of small molecules on silicon and metals, lower against the gas than experiments do, and was off by 0.38 eV on average (76% of their mean size, or 3.7 decades in a rate at 250 °C), and rev-vdW-DF2 by 0.30 eV (59%). A second check judged r²SCAN+rVV10's mean errors by pass marks that we fixed beforehand. Its measurements are mostly of small molecules, and its desorptions mostly of weakly bound ones, near 200 K. The 55 free-energy barriers to desorption from metals were 22% off, mostly too high, which passes, but is no better than guessing one value for all (rev-vdW-DF2 was 30% off, mostly too low, and misses). Without Au and Ag r²SCAN+rVV10's error is 32%, which would miss. The 31 on bare oxides and graphite were 18% off, which passes (rev-vdW-DF2 was 29% off, and misses). The 20 prefactors of desorption were 1.5 decades off, mostly too high, which only just passes, but is no better than guessing one value for all. The 16 free-energy barriers to a first reaction on metals were 26% off, mostly too low, which misses (rev-vdW-DF2 was 26% off, mostly too low, and misses). The 14 free-energy barriers to a layer's decomposition on metals were 51% off, mostly too high, which misses, and is no better than guessing one value for all (rev-vdW-DF2 was 50% off, and misses). The worst was four times too high, in a perfect layer that left its fragments no free site, and 3 more layers gave no value. The 10 chances that a precursor reacts at a collision were 4.2 decades off, too high in 8, which misses, and is no better than guessing one value for all (rev-vdW-DF2 was 4.0 decades off, too high in 8, and misses). About half of those references are our estimates from the dose that saturates a face, whereas the calculation is for its best site. The 12 chances that H₂ or CH₄ reacts at a collision with a metal were 1.6 decades off, too high in 12, which passes (rev-vdW-DF2 was 1.0 decades off, too high in 10, and passes). The 43 full layers' densities were 27% off, which misses. On metals the outcome was right for 42 of 43 molecules that react on heating, and 18 of 27 that leave whole, which misses. Another 5 of its slowest cases hadn't ended. No rate was checked for a precursor of Mo, Ru or Hf, on a native oxide, or for any precursor on a layer. These are calculated steps on ideal slabs, and no forecast of whether or where a film grows, even where the methods agree. A rule that we built on such steps called 22 of 50 published cases of selective deposition rightly (44%), where always saying “no selectivity” gets 25."], "members": [{"member": "bare Cu(111)", "r²SCAN+rVV10": -0.05, "rev-vdW-DF2": 0.17, "optB88-vdW": 0.34}, {"member": "bare Mo(110)", "r²SCAN+rVV10": -2.34, "rev-vdW-DF2": -2.13, "optB88-vdW": -1.64}, {"member": "bare Ru(0001)", "r²SCAN+rVV10": -2.34, "rev-vdW-DF2": -2.0, "optB88-vdW": -1.44}, {"member": "bare W(110)", "r²SCAN+rVV10": -2.55, "rev-vdW-DF2": -2.17, "optB88-vdW": -1.6}], "agreement": {"margin": 0.05, "all methods": {"on_each_member's_sign": {"agree": 3, "disagree": 0, "too_close_to_tell": 1}, "on_each_pair's_order": {"agree": 4, "disagree": 0, "too_close_to_tell": 2}}, "rev-vdW-DF2 against r²SCAN+rVV10": {"on_each_member's_sign": {"agree": 3, "disagree": 0, "too_close_to_tell": 1}, "on_each_pair's_order": {"agree": 4, "disagree": 0, "too_close_to_tell": 2}, "mean_difference": 0.287, "mean_absolute_difference_as_percent_of_the_mean_size": 15.8, "mean_absolute_difference_in_changes_between_members_as_percent_of_their_mean_size": 8.4}, "optB88-vdW against r²SCAN+rVV10": {"on_each_member's_sign": {"agree": 3, "disagree": 0, "too_close_to_tell": 1}, "on_each_pair's_order": {"agree": 4, "disagree": 0, "too_close_to_tell": 2}, "mean_difference": 0.735, "mean_absolute_difference_as_percent_of_the_mean_size": 40.4, "mean_absolute_difference_in_changes_between_members_as_percent_of_their_mean_size": 25.1}}}]}